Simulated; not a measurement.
{"formula": "TiPdAu4", "space_group": "P2_1/m", "property": "Mössbauer parameters", "of": {"nucleus": "197Au"}, "method": {"name": "r²SCAN", "program": "dft", "known_error": "Those of linear gold(I) were 11 to 38% too small, and those of square-planar gold(III) up to 1.9 mm/s off, most of all where the measured one is near zero. These runs use the DFT code's usual PAW data, as the ground state did."}, "notes": ["The hyperfine field rests on the calculated magnetic order, leaves out its orbital and dipolar parts, which can be as large, and isn't given as a value. It has hardly been tested at this nucleus, and may be several times off.", "Spin–orbit coupling is left out, which can move the gradients at and beside Au. In our tests it moved some heavy elements' by next to nothing, and Bi's in Bi₂Se₃ by over half.", "The gradients are those of the magnetic state, whose order, uneven filling of the orbitals or slight distortion can give a site a gradient or an asymmetry that the structure's symmetry forbids.", "Where the asymmetry is near 1, the signs and Vzz's axis say little.", "The remaining notes are on the crystal's structure and ground state.", "r²SCAN can give a metal moments that are too large, or that the real one lacks, and can choose the wrong order."], "structure": {"cell": {"a": 4.96, "b": 5.843, "c": 6.924, "beta": 90.71}, "sites": [["Ti", "2e", 0.1609, 0.25, 0.6697], ["Pd", "2a", 0, 0, 0], ["Au", "2e", 0.4844, 0.25, 0.9925], ["Au", "2e", 0.8412, 0.25, 0.3283], ["Au", "4f", 0.3282, 0.5032, 0.3364]], "relaxed_in": "r²SCAN", "starting_structure": "a calculated one from the Alexandria database"}, "values": {"sites": {"Au1": {"isomer_shift_mm_per_s": null, "quadrupole_splitting_mm_per_s": 1.03, "Vzz_1e21_V_per_m2": 9.51, "asymmetry": 0.34, "Vzz_axis": "at 15° to its shortest bond (to Ti)", "contact_hyperfine_field_T": null}, "Au2": {"isomer_shift_mm_per_s": null, "quadrupole_splitting_mm_per_s": 0.66, "Vzz_1e21_V_per_m2": 5.91, "asymmetry": 0.54, "Vzz_axis": "along its bonds to Au and Ti", "contact_hyperfine_field_T": null}, "Au3": {"isomer_shift_mm_per_s": null, "quadrupole_splitting_mm_per_s": -0.5, "Vzz_1e21_V_per_m2": -4.2, "asymmetry": 0.87, "Vzz_axis": "at 30° to its shortest bond (to Au)", "contact_hyperfine_field_T": null}}}, "ground_state": {"method": "r²SCAN", "program": "dft", "energy_above_hull_meV_per_atom": 73, "magnetic_order": "antiferromagnetic"}, "notes_on_the_results": {"notes": ["The parameters are for atoms at rest. Velocities are for the γ ray of 77.3 keV. The splitting has the sign of eQVzz, for the ground level's tabulated quadrupole moment Q of +547 mb (Stone, IAEA, INDC(NDS)-0833, 2021). A site's number counts its element's sites in the structure's order.", "At Au1 the isomer shift comes out as +0.70 mm/s.", "At Au1 the calculation gives a contact hyperfine field of size 0.8 T.", "At Au2 the isomer shift comes out as +1.63 mm/s.", "At Au2 the calculation gives a contact hyperfine field of size 3.9 T.", "At Au3 the isomer shift comes out as +1.81 mm/s.", "At Au3 the calculation gives a contact hyperfine field of size 3.9 T.", "By Löwdin's projections in the DFT code, Au1's d orbitals hold 9.72 electrons, and dxy + dx²−y² − (dxz + dyz)/2 − dz² is +0.06, with z along the axis of Vzz; Au2's d orbitals hold 9.68 electrons, and dxy + dx²−y² − (dxz + dyz)/2 − dz² is −0.01, with z along the axis of Vzz; Au3's d orbitals hold 9.67 electrons, and dxy + dx²−y² − (dxz + dyz)/2 − dz² is −0.01, with z along the axis of Vzz. These counts move charge from anions to cations, so they compare only between sites with like neighbours, and to about 0.03 electron. A positive imbalance makes Vzz more positive, but uneven p orbitals, which aren't counted, often outweigh it.", "The isomer shift is against a source in Pt, from the density at the nucleus by a straight line that is fitted to the measured shifts of 12 sites. It misses those by nearly a fifth of their range, so the shift isn't given as a value."]}, "run_times": {"this_property": ["r²SCAN single point with electric field gradients (12 atoms, 936 k-points, spin-polarised): 5.4 min on 16 vCPUs (Intel Xeon).", "r²SCAN single point with electric field gradients on a coarser k-mesh as a check (12 atoms, 420 k-points, spin-polarised): 3.8 min on 16 vCPUs (Intel Xeon).", "r²SCAN single point (12 atoms, 420 k-points, spin-polarised): 3.7 min on 16 vCPUs (Intel Xeon).", "Together these used 3.5 vCPU-hours."]}}